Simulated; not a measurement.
{"formula": "RbFeVSe3", "space_group": "P2_1/m", "property": "magnetic ground state among collinear orders", "method": {"name": "r²SCAN", "program": "dft", "known_error": "On metals of V to Ni other than oxides and halides in our tests, it told rightly whether a magnet has a net moment or is an antiferromagnet in 82 of 96, made strong magnets' net moments 14% too large on average, and gave moments to 13 of 22 that have no magnetic order. Its competing phases and elements may have used any of our builds. Put on one zero, their energies agreed within 0.13 meV per atom in nine of ten, but about one magnetic run in fifty ended in another state."}, "notes": ["The moments are spins alone, and a site's is that within a sphere whose radius is about 0.4 of its atom's shortest bond.", "A label such as Se1 counts that element's sites, in the structure's order.", "Moments that are too large can reverse the polarisation's sign, as they do in iron.", "In our tests r²SCAN made most magnetic metals' net moments too large, a few by over half. A weak moment can be several times too large, and even a large one may not be real.", "Without a U, r²SCAN can turn an insulating sulfide or selenide with moments into a metal, as r²SCAN did GaV₄S₈ in our tests, though most such metals had no gap in HSE06 either."], "caution": "Some of these results are doubtful; see the notes after them.", "structure": {"cell": {"a": 8.931, "b": 3.75, "c": 10.118, "beta": 118.48}, "sites": [["Rb", "2e", 0.015, 0.25, 0.2486], ["Fe", "2e", 0.5177, 0.25, 0.5993], ["V", "2e", 0.4757, 0.25, 0.155], ["Se", "2e", 0.3386, 0.25, 0.8662], ["Se", "2e", 0.6786, 0.25, 0.4485], ["Se", "2e", 0.7312, 0.25, 0.8561]], "relaxed_in": "r²SCAN", "starting_structure": "a calculated one from the Alexandria database"}, "values": {"magnetic_order": "ferrimagnetic", "kind_of_order_is_decided_in_this_method": true, "net_moment_μB_per_formula_unit": 1.95, "magnetisation_T": 0.15, "site_moments_μB": {"Fe": 3.27, "V": -1.79, "Se1": 0.11, "Se2": 0.15, "Se3": 0.12}, "spin_polarisation_at_fermi_level_percent": -61, "list_of_orders": [{"order": "the ground state's order (spins opposed in none of the Fe–Fe pairs at 2.65 Å, all of the Fe–V pairs at 3.09 Å, none of the V–V pairs at 3.85 Å and all of the Fe–V pairs at 7.68 Å)", "energy_meV_per_magnetic_atom": 0}, {"order": "spins opposed in none of the Fe–Fe pairs at 2.65 Å, all of the Fe–V pairs at 3.09 Å, none of the V–V pairs at 3.85 Å and none of the Fe–V pairs at 7.68 Å", "energy_meV_per_magnetic_atom": 0.0}, {"order": "spins opposed in none of the Fe–Fe pairs at 2.65 Å, all of the Fe–V pairs at 3.09 Å, all of the V–V pairs at 3.85 Å and none of the Fe–V pairs at 7.68 Å", "energy_meV_per_magnetic_atom": 18.6}, {"order": "spins opposed in all of the Fe–Fe pairs at 2.65 Å, all of the Fe–V pairs at 3.09 Å, none of the V–V pairs at 3.85 Å and all of the Fe–V pairs at 7.68 Å", "energy_meV_per_magnetic_atom": 84}]}, "ground_state": {"method": "r²SCAN", "program": "dft", "energy_above_hull_meV_per_atom": 31}, "notes_on_the_results": {"notes": ["By their coarse meshes of k-points, the list's energies can be several meV off.", "The polarisation is averaged over about 0.1 eV, and is negative since it favours the minority spin.", "Spins are parallel out to 2.65 Å, and opposed in all of the Fe–V pairs at 3.09 Å and in none of the Fe–Fe pairs at 3.75 Å.", "This is the lowest state found from 27 collinear starts. The list's distances and energies, per Fe or V atom, are from rougher runs with fewer k-points, on the structure relaxed from parallel spins. Some spins of a parallel start turned over by themselves, so there is no relaxed parallel state to compare with. The list leaves out further states, from +19.1 up.", "It isn't a half-metal: the majority spin has a gap of 1.00 eV, but the Fermi level lies 0.11 eV below it."]}}